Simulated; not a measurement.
{"formula": "RbPm2F7", "space_group": "Cmmm", "property": "band gap", "method": {"name": "HSE06, without phonons or spin–orbit coupling", "program": "our DFT code"}, "notes": ["Real 4f levels can lie within the gap, and absorb light below it.", "The remaining notes are on the crystal's structure and ground state.", "Pm is calculated as trivalent, with its 4f electrons held in the core, so their moment and levels are left out. Its PAW file is pslibrary's, regenerated with an added f projector that was set by agreement with VASP."], "values": {"band_gap_eV": 8.36, "gap_type": "direct", "valence_top_at": "Γ", "conduction_bottom_at": "Γ", "least_direct_gap_eV": 8.36}, "structure": {"cell": {"a": 7.27, "b": 11.614, "c": 4.501}, "sites": [["Rb", "2a", 0, 0, 0], ["Pm", "4j", 0, 0.305, 0.5], ["F", "2c", 0.5, 0, 0.5], ["F", "4i", 0, 0.2806, 0], ["F", "8q", 0.1903, 0.1432, 0.5]], "relaxed_in": "r²SCAN", "starting_structure": "a calculated one from the Open Quantum Materials Database"}, "ground_state": {"method": "r²SCAN", "program": "our DFT code", "energy_above_hull_meV_per_atom": 74, "band_gap_eV": 7.07, "magnetic_order_without_4f_moments": "none"}, "notes_on_the_results": {"on_the_method": {"known_error": "In our tests on 19 halides to which it gave over 6 eV, HSE06 was 2 eV narrower than the measured gap on average."}}, "run_times": {"this_property": ["Our DFT code, HSE06 single point with band energies (10 atoms, 36 k-points, bands at 5 k-points): 2.0 min on 16 vCPUs (Intel Xeon)."]}}